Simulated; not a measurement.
{"formula": "FeB", "space_group": "Cmcm", "property": "pair of antisites", "of": {"defect": "B and Fe on each other's sites", "charge": 0}, "method": {"name": "r²SCAN supercell, relaxed in a fixed cell", "program": "dft", "known_error": "It wasn't checked against measurement; in seven tests a larger cell changed it by up to 0.34 eV, and may change it by more where the two atoms aren't neighbours or leave their sites."}, "notes": ["Those differ slightly, which adds to the error of any difference between the runs, and can by itself fail a check.", "Two nearby atoms of unlike elements, from among B and Fe, were exchanged in a ferromagnetic supercell of 96 atoms that repeats every 9.6 Å, and all atoms were relaxed in the fixed cell.", "The remaining notes are on the crystal's structure and ground state.", "r²SCAN can give a metal moments that are too large, or that the real one lacks, and can choose the wrong order."], "structure": {"cell": {"a": 2.905, "b": 7.593, "c": 2.922}, "sites": [["Fe", "4c", 0, 0.1457, 0.25], ["B", "4c", 0, 0.4336, 0.25]], "relaxed_in": "r²SCAN", "starting_structure": "a calculated one from the Materials Project"}, "values": {"energy_to_exchange_two_nearby_atoms_eV": 4.44}, "ground_state": {"method": "r²SCAN", "program": "dft", "energy_above_hull_meV_per_atom": 0, "magnetic_order": "ferromagnetic"}, "notes_on_the_results": {"notes": ["The cheapest pair that stays exchanged is B–Fe (2.19 Å), whose exchange takes 4.44 eV.", "The mean distance to the atoms that were nearest to each site goes from 1.78 to 2.28 Å with Fe on B's site (2 B) and from 2.16 to 1.94 Å with B on Fe's site (1 Fe and 6 B, which end at 1.76 to 2.01 Å). The distances that shorten by 0.4 Å or more, to under 3.6 Å, are 2 B–Fe from 2.65 to 2.11 Å, 2 B–B from 2.17 to 1.76 Å, 2 Fe–Fe from 3.64 to 3.20 Å, 4 B–Fe from 3.47 to 2.73 Å, 2 B–Fe from 4.06 to 3.29 Å and 2 B–Fe from 4.06 to 3.43 Å. Besides, 1 B and 1 Fe move by 0.7 to 0.9 Å.", "The exchanged atoms' moments: Fe +2.4 μB, against +2.0 on its own site. Each is counted in a sphere whose size follows the atom's shortest bond, so part of a change can come from that. It changes the crystal's net moment by −0.18 μB.", "A learned potential (PET-OMat) finds that B–Fe (2.19 Å) goes back, so DFT started that pair from the undistorted crystal. Also relaxed: B–Fe (2.17 Å), 0.29 eV higher. B–Fe (2.15 Å) doesn't count, since on relaxing one of the two atoms goes back to its own site."]}, "run_times": {"this_property": ["The learned potential PET-OMat, relaxations of a supercell with an antisite pair (96 atoms, 3 defect positions): 55 s on 16 vCPUs (AMD EPYC).", "r²SCAN relaxation in a fixed cell, 4 runs (96 atoms, 3×3×3 k-mesh, spin-polarised): from 1.9 min (4 steps) to 11 min (14 steps) on 16 vCPUs (AMD EPYC), summing to 22 min.", "r²SCAN single point, with its SCF unconverged, 2 runs (96 atoms, 3×3×3 k-mesh, spin-polarised): 24 to 44 min each on 16 vCPUs (AMD EPYC).", "r²SCAN single point, 2 runs (96 atoms, 3×3×3 k-mesh, spin-polarised): 32 to 36 min each on 32 vCPUs (Intel Xeon).", "r²SCAN single point, 3 runs (spin-polarised): from 26 s (4 atoms, 4,608 k-points) to 8.0 min (96 atoms, 192 k-points) on 16 vCPUs (AMD EPYC), summing to 9.9 min.", "r²SCAN single point (4 atoms, 648 k-points, spin-polarised): 6 s on 4 vCPUs (AMD EPYC).", "Together these used 63 vCPU-hours.", "Its runs, timed or not, include those on the perfect crystal."]}}